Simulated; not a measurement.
{"formula": "Ta2Co", "space_group": "I4/mcm", "property": "orbital make-up of the electronic states", "method": {"name": "r²SCAN, with Löwdin's projections of the states", "program": "our DFT code", "known_error": "In our tests on 61 crystals, our DFT code and VASP agreed within 0.05 eV on a centre and 1 point on a share nine times in ten, but another choice of orbitals often changes a share by 10 to 60% of itself, and typically moves a centre by 0.1 eV, or by 0.3 for an early metal's d and 0.7 for a metal's p."}, "notes": ["Our DFT code projects the states on free atoms' orbitals, made orthogonal by Löwdin's method, and our own script averages over energy, so counts and shares are approximate.", "A shell's centre is the mean energy of the middle 80% of its filled states, over all its element's atoms, and its marks are the means around their 10% and 90% points. Its count includes its share of the bonds, so a formally empty shell has one too.", "Energies are from the Fermi level, and states are counted down to −12 eV, or −17 for Ta 5d. A shell may have gaps between its marks, so its centre is a mean and needn't be a level. Weight in a distant band can pull a mark far out, and the centre too.", "Densities of states are of both spins, and are converged to about 5%, except beside narrow peaks and in dips. Those at the Fermi level are averaged over about 0.1 eV, so beside a steep edge they take in its tail.", "The rest of the states lies in shells that aren't named, such as most elements' outer s, or in no orbital, as between the atoms. Most metals' empty p shells aren't projected on, so their neighbours' counts and shares take in part of that weight.", "These states are calculated without spin–orbit coupling, which would split Ta 5d."], "structure": {"cell": {"a": 6.079, "c": 4.965}, "sites": [["Ta", "8h", 0.1614, 0.6614, 0], ["Co", "4a", 0, 0, 0.25]], "relaxed_in": "r²SCAN", "starting_structure": "a measured one from the Crystallography Open Database"}, "values": {"filled_shells": {"Ta 5d": {"electrons_per_atom": 4.0, "centre_eV": -2.26, "lower_mark_eV": -4.5, "upper_mark_eV": -0.5}, "Co 3d": {"electrons_per_atom": 7.8, "centre_eV": -2.19, "lower_mark_eV": -3.8, "upper_mark_eV": -0.7}}, "states_at_the_fermi_level_per_eV_per_atom": 0.8, "mean_states_per_eV_per_atom_in_ranges_from_the_fermi_level": {"−1.5 to 0 eV": 1.24, "−0.3 to 0 eV": 0.86, "0 to 0.3 eV": 0.89, "0 to 1.5 eV": 0.82}, "shares_at_the_fermi_level_percent": {"Ta 5d": 64, "Co 3d": 22, "the rest": 14}, "states_at_the_fermi_level_per_eV_per_atom_of_its_element": {"Ta 5d": 0.77, "Co 3d": 0.53}}, "ground_state": {"method": "r²SCAN", "program": "our DFT code", "energy_above_hull_meV_per_atom": 0, "magnetic_order": "none"}, "notes_on_the_results": {"notes": ["Within 1.5 eV of the Fermi level the density of states, per eV and atom and averaged over about 0.1 eV, is highest (1.72) at −0.70 eV. Within 1.5 eV of the Fermi level it is lowest (0.60) at +1.00 eV."]}, "run_times": {"this_property": ["Our DFT code, r²SCAN single point with density of states (6 atoms, 9×9×9 k-mesh, 17×17×17 k-mesh for the density of states): 18 s on 16 vCPUs (Intel Xeon)."]}}